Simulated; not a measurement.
{"formula": "CaCuGa2Al", "space_group": "I-4m2", "property": "electric field gradients and quadrupole couplings", "method": {"name": "r²SCAN", "program": "dft", "known_error": "In our tests on 74 crystals, 83 quadrupole couplings of various elements lay typically 10% from the measured ones, and within 25% four times in five, though small ones can be far off."}, "notes": ["The gradients are for atoms at rest. Vzz is the tensor's principal value of largest size. A coupling is the size of eQVzz/h, for the isotope's tabulated quadrupole moment Q (Stone, IAEA, INDC(NDS)-0833, 2021)."], "caution": "Some of these results are doubtful; see the notes after them.", "values": {"sites": {"Ca": {"Vzz_1e21_V_per_m2": 0.83, "asymmetry": 0.0, "isotope": "43Ca", "quadrupole_coupling_size_MHz": 0.817, "highest_NQR_line_MHz": 0.175}, "Cu": {"Vzz_1e21_V_per_m2": -0.79, "asymmetry": 0.0, "Vzz_axis": "along c", "isotope": "63Cu", "quadrupole_coupling_size_MHz": 4.22, "highest_NQR_line_MHz": 2.11}, "Ga": {"Vzz_1e21_V_per_m2": 2.12, "asymmetry": 0.29, "isotope": "69Ga", "quadrupole_coupling_size_MHz": 8.75, "highest_NQR_line_MHz": 4.43}, "Al": {"Vzz_1e21_V_per_m2": -1.0, "asymmetry": 0.0, "isotope": "27Al", "quadrupole_coupling_size_MHz": 3.56, "highest_NQR_line_MHz": 1.07}}}, "structure": {"cell": {"a": 4.078, "c": 11.016}, "sites": [["Ca", "2a", 0, 0, 0], ["Cu", "2c", 0, 0.5, 0.25], ["Ga", "4e", 0, 0, 0.3865], ["Al", "2d", 0, 0.5, 0.75]], "relaxed_in": "r²SCAN", "starting_structure": "a calculated one from the Alexandria database"}, "ground_state": {"method": "r²SCAN", "program": "dft", "energy_above_hull_meV_per_atom": 43, "magnetic_order": "none"}, "notes_on_the_results": {"notes": ["At Cu, a coarser mesh of k-points changes the gradient by 5%.", "By Löwdin's projections, Cu's d orbitals hold 9.70 electrons, and dxy + dx²−y² − (dxz + dyz)/2 − dz² is +0.01, with z along the axis of Vzz. These counts move charge from anions to cations, so they compare only between sites with like neighbours, and to about 0.03 electron. A positive imbalance makes Vzz more positive, but uneven p orbitals, which aren't counted, often outweigh it.", "At Ca, Ga and Al, a coarser mesh of k-points may change the gradient by up to a quarter, or by 0.04 × 10²¹ V/m² where it is small."]}, "run_times": {"this_property": ["r²SCAN single point with electric field gradients, 2 runs (5 atoms): 19 s (2,048 k-points) and 40 s (4,608 k-points) on 4 vCPUs (AMD EPYC).", "r²SCAN single point (5 atoms, 972 k-points): 15 s on 4 vCPUs (AMD EPYC).", "Together these used 4.9 vCPU-minutes."]}}